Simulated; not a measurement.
{"formula": "TiV3O8", "space_group": "Cc", "property": "electronic permittivity and Born charges", "method": {"name": "HSE06 perturbation theory, with the ions held, on the structure from r²SCAN+U (U = 1.4 eV on Ti and 1 eV on V), in its magnetic order", "program": "dft", "known_error": "In our tests of HSE06 on 15 magnetic insulators, beside four in which it gave no value or didn't finish, the electronic permittivity was typically 6% from the measured one, and no crystal's mean error was much over 10%, except in two compounds of Eu, whose values were 20 and 51% too high."}, "notes": ["The indices and the reflectance, at normal incidence, hold well below the gap and above the vibrations, and the polarisability is by Clausius and Mossotti's relation. A single permittivity is a mean over directions, and the single index and the reflectance follow from the mean electronic permittivity. The principal indices are listed lowest first, and the birefringence is their spread.", "Tensors have x along a and y in the plane of a and b, and a Born tensor is that of the atom at its site's listed position, with a row for each direction of the field. An element's sites are numbered in the structure's order.", "The structure's stability wasn't tested in HSE06.", "The remaining notes are on the crystal's structure and ground state.", "r²SCAN+U can choose the wrong magnetic order, or give one to a crystal that really has none.", "A U can give moments to a compound with one d electron that really has none, as it does the metal SrVO₃, and VO₂, whose ions really pair."], "caution": "Some of these results are doubtful; see the notes after them.", "structure": {"cell": {"a": 12.207, "b": 3.712, "c": 12.876, "beta": 107.42}, "sites": [["Ti", "4a", 0, 0.005, 0], ["V", "4a", 0.0869, 0.0465, 0.2916], ["V", "4a", 0.2915, 0.0505, 0.9815], ["V", "4a", 0.3818, 0.0007, 0.2733], ["O", "4a", 0.0519, 0.4941, 0.7898], ["O", "4a", 0.0569, 0.0002, 0.14], ["O", "4a", 0.1335, 0.0014, 0.4539], ["O", "4a", 0.2467, -0.0047, 0.8243], ["O", "4a", 0.3221, 0.497, 0.4901], ["O", "4a", 0.3248, -0.0005, 0.1399], ["O", "4a", 0.4246, 0.4984, 0.8105], ["O", "4a", 0.4531, 0.0036, 0.9672]], "relaxed_in": "r²SCAN+U (U = 1.4 eV on Ti and 1 eV on V)", "starting_structure": "a calculated one from the Alexandria database"}, "values": {"electronic_permittivity": 5.33, "refractive_index": 2.31, "principal_refractive_indices": [2.268, 2.294, 2.363], "birefringence": 0.095, "reflectance_below_the_gap": 0.156, "electronic_polarisability_Å3_per_formula_unit": 19.6, "electronic_permittivity_tensor": [[5.16, 0, 0.07], [0, 5.26, 0], [0.07, 0, 5.57]], "born_charges_e": [{"site": "Ti", "mean": 5.35, "tensor": [[5.22, -0.04, -0.71], [0.71, 5.01, -0.15], [-0.55, -0.01, 5.83]]}, {"site": "V1", "mean": 5.45, "tensor": [[4.89, -1.49, 0.41], [-0.64, 6.02, 0.07], [0.61, -0.04, 5.43]]}, {"site": "V2", "mean": 5.38, "tensor": [[4.91, 1.21, 0.84], [0.48, 6.06, 0.3], [0.33, 0.46, 5.17]]}, {"site": "V3", "mean": 4.44, "tensor": [[4.12, 0, -0.16], [-0.56, 4.37, 0.08], [-0.32, -0.04, 4.82]]}, {"site": "O1", "mean": -2.72, "tensor": [[-2.4, -1.06, -0.16], [-0.74, -4.79, 0.01], [-0.15, -0.05, -0.97]]}, {"site": "O2", "mean": -2.48, "tensor": [[-0.82, 0.03, 0.12], [-0.04, -0.96, -0.25], [-0.07, -0.2, -5.67]]}, {"site": "O3", "mean": -2.79, "tensor": [[-4.78, 0.28, 0.37], [0.39, -0.99, 0.05], [0.56, 0.17, -2.6]]}, {"site": "O4", "mean": -2.52, "tensor": [[-3.91, -0.32, -0.32], [-0.32, -0.88, -0.25], [-0.12, -0.27, -2.76]]}, {"site": "O5", "mean": -2.71, "tensor": [[-2.1, 0.96, -0.2], [0.67, -4.96, 0.12], [-0.09, 0.35, -1.07]]}, {"site": "O6", "mean": -2.07, "tensor": [[-0.72, 0, -0.15], [0.05, -0.86, 0.15], [-0.14, 0.12, -4.64]]}, {"site": "O7", "mean": -2.55, "tensor": [[-2.0, -0.05, 0.01], [-0.05, -3.88, 0.07], [0.02, -0.06, -1.78]]}, {"site": "O8", "mean": -2.77, "tensor": [[-2.42, 0.06, -0.03], [-0.08, -4.14, 0.11], [-0.07, 0.02, -1.76]]}]}, "ground_state": {"method": "r²SCAN+U", "program": "dft", "energy_above_hull_meV_per_atom": 23, "magnetic_order": "ferromagnetic"}, "notes_on_the_results": {"notes": ["Where the gap without exact exchange is narrow or closed, as it is here, HSE06's electronic permittivity can be far off."]}, "run_times": {"this_property": ["HSE06 single point (24 atoms, 36 k-points, spin-polarised): 7.8 min on 16 vCPUs (AMD EPYC).", "HSE06 DFPT permittivity and Born charges with their ground state (24 atoms, 36 k-points, spin-polarised): 94 min on 32 vCPUs (AMD EPYC).", "Together these used 52 vCPU-hours."]}}